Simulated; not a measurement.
{"formula": "C12H14Cu3I3N4S", "space_group": "P-1", "property": "electric field gradients and quadrupole couplings", "method": {"name": "r²SCAN+rVV10", "program": "dft", "known_error": "In our tests on 74 crystals, 83 quadrupole couplings of various elements lay typically 10% from the measured ones, and within 25% four times in five, though small ones can be far off."}, "notes": ["The gradients are for atoms at rest. Vzz is the tensor's principal value of largest size. A coupling is the size of eQVzz/h, for the isotope's tabulated quadrupole moment Q (Stone, IAEA, INDC(NDS)-0833, 2021). A site's number counts its element's sites in the structure's order.", "Spin–orbit coupling is left out, which can move the gradients at and beside I. In our tests it moved some heavy elements' by next to nothing, and Bi's in Bi₂Se₃ by over half.", "Our tests had no ²H, and no ¹⁴N in a molecule. Where water or a CH₃, NH₃ or NH₄ group turns, a measured coupling is an average, and can be far smaller.", "The remaining notes are on the crystal's structure and ground state.", "r²SCAN binds monovalent Cu in halides too weakly against divalent Cu and the metal, by 0.3 to 0.5 eV for each Cu atom in our tests against measurement. So it makes the real CuCl, CuBr and CuI unstable, and halides with less Cu too stable.", "r²SCAN+rVV10 puts Cu's and Ag's filled d levels too high, so such a compound's gap is typically 0.6 to 1.1 eV too narrow, and can close."], "caution": "Some of these results are doubtful; see the notes after them.", "values": {"sites": {"Cu1": {"Vzz_1e21_V_per_m2": -3.72, "asymmetry": 0.3, "Vzz_axis": "towards a neighbouring N", "isotope": "63Cu", "quadrupole_coupling_size_MHz": 19.8, "highest_NQR_line_MHz": 10.0}, "Cu2": {"Vzz_1e21_V_per_m2": 5.22, "asymmetry": 0.99, "isotope": "63Cu", "quadrupole_coupling_size_MHz": 27.8, "highest_NQR_line_MHz": 16.0}, "Cu3": {"Vzz_1e21_V_per_m2": 7.12, "asymmetry": 0.44, "Vzz_axis": "at 84° to its shortest bond (to N)", "isotope": "63Cu", "quadrupole_coupling_size_MHz": 37.9, "highest_NQR_line_MHz": 19.5}, "C1": {"Vzz_1e21_V_per_m2": 2.33, "asymmetry": 0.86}, "C2": {"Vzz_1e21_V_per_m2": 1.02, "asymmetry": 0.43}, "C3": {"Vzz_1e21_V_per_m2": 2.19, "asymmetry": 1.0}, "C4": {"Vzz_1e21_V_per_m2": 2.9, "asymmetry": 0.51}, "C5": {"Vzz_1e21_V_per_m2": 2.24, "asymmetry": 0.48}, "C6": {"Vzz_1e21_V_per_m2": 2.88, "asymmetry": 0.44}, "C7": {"Vzz_1e21_V_per_m2": 2.49, "asymmetry": 0.93}, "C8": {"Vzz_1e21_V_per_m2": 0.87, "asymmetry": 0.43}, "C9": {"Vzz_1e21_V_per_m2": 2.7, "asymmetry": 0.69}, "C10": {"Vzz_1e21_V_per_m2": 3.03, "asymmetry": 0.81}, "C11": {"Vzz_1e21_V_per_m2": 2.36, "asymmetry": 0.94}, "C12": {"Vzz_1e21_V_per_m2": 3.25, "asymmetry": 0.48}, "N1": {"Vzz_1e21_V_per_m2": -7.76, "asymmetry": 0.47, "isotope": "14N", "quadrupole_coupling_size_MHz": 3.83, "highest_NQR_line_MHz": 3.33}, "N2": {"Vzz_1e21_V_per_m2": -7.58, "asymmetry": 0.44, "isotope": "14N", "quadrupole_coupling_size_MHz": 3.75, "highest_NQR_line_MHz": 3.22}, "N3": {"Vzz_1e21_V_per_m2": -9.9, "asymmetry": 0.36, "isotope": "14N", "quadrupole_coupling_size_MHz": 4.89, "highest_NQR_line_MHz": 4.11}, "N4": {"Vzz_1e21_V_per_m2": -6.84, "asymmetry": 0.19, "isotope": "14N", "quadrupole_coupling_size_MHz": 3.38, "highest_NQR_line_MHz": 2.69}, "H1": {"Vzz_1e21_V_per_m2": 2.77, "asymmetry": 0.08, "isotope": "2H", "quadrupole_coupling_size_MHz": 0.191, "highest_NQR_line_MHz": 0.148}, "H2": {"Vzz_1e21_V_per_m2": 2.77, "asymmetry": 0.09, "isotope": "2H", "quadrupole_coupling_size_MHz": 0.191, "highest_NQR_line_MHz": 0.148}, "H3": {"Vzz_1e21_V_per_m2": 2.68, "asymmetry": 0.04, "isotope": "2H", "quadrupole_coupling_size_MHz": 0.186, "highest_NQR_line_MHz": 0.141}, "H4": {"Vzz_1e21_V_per_m2": 2.7, "asymmetry": 0.04, "isotope": "2H", "quadrupole_coupling_size_MHz": 0.186, "highest_NQR_line_MHz": 0.141}, "H5": {"Vzz_1e21_V_per_m2": 2.7, "asymmetry": 0.05, "isotope": "2H", "quadrupole_coupling_size_MHz": 0.187, "highest_NQR_line_MHz": 0.142}, "H6": {"Vzz_1e21_V_per_m2": 2.75, "asymmetry": 0.06, "isotope": "2H", "quadrupole_coupling_size_MHz": 0.19, "highest_NQR_line_MHz": 0.145}, "H7": {"Vzz_1e21_V_per_m2": 2.75, "asymmetry": 0.05, "isotope": "2H", "quadrupole_coupling_size_MHz": 0.19, "highest_NQR_line_MHz": 0.145}, "H8": {"Vzz_1e21_V_per_m2": 2.78, "asymmetry": 0.03, "isotope": "2H", "quadrupole_coupling_size_MHz": 0.192, "highest_NQR_line_MHz": 0.145}, "H9": {"Vzz_1e21_V_per_m2": 2.64, "asymmetry": 0.04, "isotope": "2H", "quadrupole_coupling_size_MHz": 0.183, "highest_NQR_line_MHz": 0.139}, "H10": {"Vzz_1e21_V_per_m2": 2.55, "asymmetry": 0.03, "isotope": "2H", "quadrupole_coupling_size_MHz": 0.176, "highest_NQR_line_MHz": 0.133}, "H11": {"Vzz_1e21_V_per_m2": 2.76, "asymmetry": 0.03, "isotope": "2H", "quadrupole_coupling_size_MHz": 0.191, "highest_NQR_line_MHz": 0.144}, "H12": {"Vzz_1e21_V_per_m2": 2.8, "asymmetry": 0.04, "isotope": "2H", "quadrupole_coupling_size_MHz": 0.193, "highest_NQR_line_MHz": 0.147}, "H13": {"Vzz_1e21_V_per_m2": 2.76, "asymmetry": 0.09, "isotope": "2H", "quadrupole_coupling_size_MHz": 0.191, "highest_NQR_line_MHz": 0.147}, "H14": {"Vzz_1e21_V_per_m2": 2.75, "asymmetry": 0.09, "isotope": "2H", "quadrupole_coupling_size_MHz": 0.19, "highest_NQR_line_MHz": 0.147}, "S": {"Vzz_1e21_V_per_m2": -23.7, "asymmetry": 0.62, "isotope": "33S", "quadrupole_coupling_size_MHz": 39.8, "highest_NQR_line_MHz": 21.1}, "I1": {"Vzz_1e21_V_per_m2": 34.2, "asymmetry": 0.49, "isotope": "127I", "quadrupole_coupling_size_MHz": 569, "highest_NQR_line_MHz": 164}, "I2": {"Vzz_1e21_V_per_m2": -28.7, "asymmetry": 0.95, "isotope": "127I", "quadrupole_coupling_size_MHz": 477, "highest_NQR_line_MHz": 127}, "I3": {"Vzz_1e21_V_per_m2": 27.4, "asymmetry": 0.58, "isotope": "127I", "quadrupole_coupling_size_MHz": 456, "highest_NQR_line_MHz": 129}}}, "structure": {"cell": {"a": 8.297, "b": 9.192, "c": 13.57, "alpha": 87.38, "beta": 85.93, "gamma": 66.15}, "sites": [["Cu", "2i", 0.0124, 0.3867, 0.2347], ["Cu", "2i", 0.135, 0.4016, 0.0458], ["Cu", "2i", 0.3176, 0.1577, 0.2714], ["C", "2i", 0.1726, 0.2987, 0.6705], ["C", "2i", 0.2233, 0.9247, 0.1308], ["C", "2i", 0.2502, 0.1349, 0.9075], ["C", "2i", 0.2932, 0.0323, 0.5903], ["C", "2i", 0.3066, 0.921, 0.7849], ["C", "2i", 0.3083, 0.1811, 0.6168], ["C", "2i", 0.3388, 0.4455, 0.6684], ["C", "2i", 0.3615, 0.6521, 0.4234], ["C", "2i", 0.3658, 0.0254, 0.841], ["C", "2i", 0.4096, 0.9058, 0.1171], ["C", "2i", 0.4721, 0.2032, 0.9488], ["C", "2i", 0.4734, 0.3299, 0.6125], ["N", "2i", 0.1882, 0.4304, 0.6967], ["N", "2i", 0.3031, 0.2233, 0.9621], ["N", "2i", 0.4571, 0.1976, 0.5878], ["N", "2i", 0.4636, 0.9964, 0.1706], ["H", "2i", 0.049, 0.2885, 0.6923], ["H", "2i", 0.1126, 0.1527, 0.9176], ["H", "2i", 0.1338, 0.0496, 0.121], ["H", "2i", 0.157, 0.0432, 0.5977], ["H", "2i", 0.1642, 0.9738, 0.7766], ["H", "2i", 0.1958, 0.8512, 0.0793], ["H", "2i", 0.1968, 0.8903, 0.2065], ["H", "2i", 0.2478, 0.7436, 0.3892], ["H", "2i", 0.3363, 0.8092, 0.8266], ["H", "2i", 0.3466, 0.9969, 0.5152], ["H", "2i", 0.3389, 0.6715, 0.503], ["H", "2i", 0.3659, 0.5354, 0.4073], ["H", "2i", 0.3502, 0.5533, 0.6895], ["H", "2i", 0.4862, 0.7226, 0.0084], ["S", "2i", 0.4217, 0.8593, 0.6655], ["I", "2i", 0.0463, 0.1604, 0.3678], ["I", "2i", 0.1542, 0.6374, 0.9219], ["I", "2i", 0.2813, 0.4596, 0.1946]], "relaxed_in": "r²SCAN+rVV10", "starting_structure": "a measured one from the Crystallography Open Database"}, "ground_state": {"method": "r²SCAN+rVV10", "program": "dft", "energy_above_hull_meV_per_atom": 220, "magnetic_order": "none"}, "notes_on_the_results": {"notes": ["By Löwdin's projections, Cu1's d orbitals hold 9.84 electrons, and dxy + dx²−y² − (dxz + dyz)/2 − dz² is +0.03, with z along the axis of Vzz; Cu2's d orbitals hold 9.83 electrons, and dxy + dx²−y² − (dxz + dyz)/2 − dz² is +0.02, with z along the axis of Vzz; Cu3's d orbitals hold 9.80 electrons, and dxy + dx²−y² − (dxz + dyz)/2 − dz² is +0.02, with z along the axis of Vzz. These counts move charge from anions to cations, so they compare only between sites with like neighbours, and to about 0.03 electron. A positive imbalance makes Vzz more positive, but uneven p orbitals, which aren't counted, often outweigh it.", "Where the asymmetry is near 1, Vzz's sign and axis say little."]}, "run_times": {"this_property": ["r²SCAN+rVV10 single point with electric field gradients (74 atoms, 48 k-points): 47 s on 16 vCPUs (AMD EPYC).", "r²SCAN+rVV10 single point (74 atoms, 48 k-points): 2.2 min on 16 vCPUs (Intel Xeon).", "Together these used 48 vCPU-minutes."]}}